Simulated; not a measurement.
{"formula": "Li2Cd(CO3)2", "space_group": "R-3", "property": "refractive index and optical absorption", "method": {"name": "r²SCAN+rVV10 by independent particles, moved to HSE06's gap, without excitons, local fields, phonons or spin–orbit coupling", "program": "dft", "known_error": "In our tests on 54 crystals with direct gaps over 1.2 eV, it missed the refractive index measured below the gap by 3% on average, while Abbe numbers were about a quarter too high, and absorption near the edge was often only half the measured."}, "notes": ["Local fields, which are strong in a molecule or a molecular ion, would lower the index most along its bonds, and can halve the birefringence, though they hardly changed a carbonate's.", "The remaining notes are on the crystal's structure and ground state.", "The gap in r²SCAN+rVV10 is typically 20 to 30% too narrow, by our tests."], "structure": {"cell": {"a": 4.791, "c": 16.693}, "sites": [["Li", "6c", 0, 0, 0.2009], ["Cd", "3a", 0, 0, 0], ["C", "6c", 0, 0, 0.4181], ["O", "18f", 0.0024, 0.2699, 0.4189]], "relaxed_in": "r²SCAN+rVV10", "starting_structure": "a calculated one, made by putting other elements into a structure from the Materials Project or the Crystallography Open Database and relaxing it with the learned potential PET-OMat"}, "values": {"refractive_index_at_long_wavelengths": 1.68, "electronic_permittivity": 2.81, "refractive_index_at_589_nm": 1.69, "refractive_index_at_589_nm_by_polarisation": {"across c": 1.75, "along c": 1.57}, "birefringence_at_long_wavelengths": 0.169, "birefringence_at_589_nm": 0.179, "abbe_number": 57, "onset_of_direct_absorption_at_1_per_μm_eV": 6.22, "onset_above_band_gap_eV": 1.01, "onset_of_direct_absorption_at_10_per_μm_eV": 6.79, "direct_absorption_at_589_nm_per_μm": 0, "efficiency_of_an_ideal_solar_cell_0.5_μm_thick_by_direct_absorption_percent": 0.0}, "ground_state": {"method": "r²SCAN+rVV10", "program": "dft", "energy_above_hull_meV_per_atom": 30, "magnetic_order": "none"}, "notes_on_the_results": {"notes": ["Every transition is moved up by 1.20 eV, which makes the least direct gap 6.10 eV, as in HSE06. The band gap in HSE06 is 5.21 eV, and without phonons nothing is absorbed between the two.", "The transition across r²SCAN+rVV10's least direct gap, at Γ, is forbidden or nearly so: its Kane energy 2|p|²/m is under 0.01 eV. The first transition at that point whose mean Kane energy is 1 eV or more lies 0.39 eV higher.", "Some polarisation reaches 1 per μm at 6.18 eV, and at 6.40 eV all of them do, a spread of 0.22 eV. By axis, it is first reached at 6.18 eV across c and 6.40 eV along c.", "Up to 13 eV, the mean ε₂, smoothed by 0.1 eV, has a peak of 3.8 at 9.3 eV.", "The onsets share the error of HSE06's gap. In our tests on crystals other than halides to which it gave 4 to 6 eV, HSE06 missed 14 measured band gaps by 0.4 eV on average, nearly always too narrow, and 28 edges of absorption by as much, either way."]}, "run_times": {"this_property": ["HSE06 single point (11 atoms, 4×4×4 k-mesh): 5 s on 16 vCPUs (AMD EPYC).", "r²SCAN+rVV10 single point with independent-particle optics (11 atoms, 196 k-points, 63 bands, k·p interpolation between the k-points): 46 s on 4 vCPUs (Intel Xeon).", "r²SCAN+rVV10 single point with independent-particle optics (11 atoms, 196 k-points, 1 k-point for the optics, 19 empty bands): 22 s on 4 vCPUs (Intel Xeon).", "Together these used 5.9 vCPU-minutes."]}}